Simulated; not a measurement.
{"formula": "Sr2ZnWO6", "space_group": "P2_1/c", "property": "orbital make-up of the electronic states", "method": {"name": "r²SCAN, with Löwdin's projections of the states", "program": "our DFT code", "known_error": "In our tests on 61 crystals, our DFT code and VASP agreed within 0.05 eV on a centre and 1 point on a share nine times in ten, but another choice of orbitals often changes a share by 10 to 60% of itself, and typically moves a centre by 0.1 eV, or by 0.3 for an early metal's d and 0.7 for a metal's p."}, "notes": ["Our DFT code projects the states on free atoms' orbitals, made orthogonal by Löwdin's method, and our own script averages over energy, so counts and shares are approximate.", "A shell's centre is the mean energy of the middle 80% of its filled states, over all its element's atoms, and its marks are the means around their 10% and 90% points. Its count includes its share of the bonds, so a formally empty shell has one too.", "What a shell has below the lowest energy that is counted, as in the 2s bands of N, O and F, is left out, so its count can be short.", "In our tests against measurement (in arXiv:1505.05245 and arXiv:2007.11150), r²SCAN put the d states of Zn and Cd 1.6 to 3.2 eV too high.", "Energies are from the valence-band top, and states are counted down to −12 eV, or −17 for Zn 3d. A shell may have gaps between its marks, so its centre is a mean and needn't be a level. Weight in a distant band can pull a mark far out, and the centre too.", "The shares of the highest filled and the lowest empty state are means over any states that are degenerate with them. Those within 0.3 eV can differ, since a flatter band nearby can outweigh that state.", "The rest of the states lies in shells that aren't named, such as most elements' outer s, or in no orbital, as between the atoms. Most metals' empty p shells aren't projected on, so their neighbours' counts and shares take in part of that weight.", "The empty d shell of Sr is projected on for the shares, and not for the counts.", "The d shell of Sr is wide enough to take in part of the neighbours' states, so its weight in the filled states can be too high.", "These states are calculated without spin–orbit coupling, which would split W 5d.", "The remaining notes are on the crystal's structure and ground state.", "In a wide-gap oxide of Ti, V, Nb, Ta, Mo or W, the gap in r²SCAN is typically 0 to 15% below the measured edge of absorption, by our tests.", "With spin–orbit coupling a gap in r²SCAN is usually too narrow, so it needn't be nearer the real one than the gap without."], "structure": {"cell": {"a": 5.627, "b": 5.606, "c": 9.713, "beta": 125.34}, "sites": [["Sr", "4e", 0.2524, 0.017, 0.7495], ["Zn", "2a", 0, 0, 0], ["W", "2d", 0.5, 0, 0.5], ["O", "4e", 0.2077, 0.0062, 0.2609], ["O", "4e", 0.2666, 0.7172, 0.0274], ["O", "4e", 0.3124, 0.2372, 0.0277]], "relaxed_in": "r²SCAN", "starting_structure": "a measured one from the Crystallography Open Database"}, "values": {"filled_shells": {"Zn 3d": {"electrons_per_atom": 9.9, "centre_eV": -4.06, "lower_mark_eV": -5.2, "upper_mark_eV": -1.7}, "W 5d": {"electrons_per_atom": 3.1, "centre_eV": -4.32, "lower_mark_eV": -5.5, "upper_mark_eV": -3.0}, "O 2p": {"electrons_per_atom": 5.1, "centre_eV": -2.25, "lower_mark_eV": -5.0, "upper_mark_eV": -0.5}}, "shares_within_0.3_eV_of_the_valence_band_top_percent": {"O 2p": 83, "Zn 3d": 13, "Sr 4d": 1, "the rest": 2}, "shares_within_0.3_eV_of_the_conduction_band_bottom_percent": {"W 5d": 63, "O 2p": 25, "Sr 4d": 7, "the rest": 5}, "shares_of_the_highest_filled_state_percent": {"O 2p": 81, "Zn 3d": 17, "the rest": 2}, "shares_of_the_lowest_empty_state_percent": {"W 5d": 66, "O 2p": 19, "Sr 4d": 10, "Zn 3d": 1, "the rest": 5}}, "ground_state": {"method": "r²SCAN", "program": "our DFT code", "energy_above_hull_meV_per_atom": 0, "magnetic_order": "none"}, "run_times": {"this_property": ["Our DFT code, r²SCAN single point with density of states, 2 runs (20 atoms, 100 k-points, 700-point k-mesh for the density of states): 40 to 42 s each on 16 vCPUs (AMD EPYC).", "Of these, the runs added for the analysis of the shells (methods run: r²SCAN) used 11 vCPU-minutes.", "Of these, the runs added for the analysis of the band edges (methods run: r²SCAN) used 11 vCPU-minutes.", "A calculation may also rest on runs that weren't added for it."]}}